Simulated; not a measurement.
{"formula": "Na3TlCl6", "space_group": "P-31c", "property": "relaxed structure and formation energy", "method": {"name": "r²SCAN+rVV10", "program": "dft"}, "notes": ["A learned potential took the relaxation's first steps, and DFT finished it. No distortion of lower symmetry was looked for, except any that an order of spins or orbitals brings, so the crystal may be unstable against one.", "The values with spin–orbit coupling rest on a further run, with no atom moved. All the others leave it out.", "The hull is built from a list of measured and predicted phases of these elements, in the same method. Most of those were relaxed by a learned potential and then loosely by DFT, which in a few left the potential's cell as it was.", "Without spin–orbit coupling, which lowers free atoms of Tl, Pb, Bi and Po, the cohesive energy is too high.", "A label such as Na1 counts that element's sites, in the structure's order.", "The formation energy is relative to bcc Na, hcp Tl and Cl₂ molecules.", "Our list of phases has no other structure of this formula, so none was compared.", "The gap of a halide in r²SCAN+rVV10 is typically 25 to 35% too narrow, by our tests."], "values": {"formation_energy_eV_per_atom": -1.665, "energy_above_hull_meV_per_atom": 0, "cohesive_energy_eV_per_atom": 3.03, "band_gap_eV": 2.99, "gap_is_direct": false, "least_direct_gap_eV": 3.0, "density_g_per_cm3": 3.18, "volume_Å3_per_atom": 25.37, "magnetic_order": "none", "formation_energy_with_spin_orbit_eV_per_atom": -1.656, "band_gap_with_spin_orbit_eV": 2.98, "least_direct_gap_with_spin_orbit_eV": 2.98, "dimensions_of_bonding": 3, "is_polar": false, "nearest_neighbours_Å": {"Tl–Cl": 2.6, "Na–Cl": 2.73}, "neighbours": {"Na1": "6 Cl at 2.78 Å [NaCl₆ octahedron, angles 82 to 96°]", "Na2": "6 Cl (3 at 2.73 and 3 at 2.89 Å) [NaCl₆ octahedron, angles 77 to 105°]", "Tl": "6 Cl at 2.60 Å [TlCl₆ octahedron, angles 88 to 96°]", "Cl": "1 Tl at 2.60 Å and 3 Na (1 at 2.73, 1 at 2.78 and 1 at 2.89 Å)"}, "shortest_distances_of_other_pairs_Å": {"Na–Tl": 3.56}, "lowest_mixture_of_other_formulas": [{"formula": "NaCl", "space_group": "Fm-3m", "share_of_atoms": 0.6, "formation_energy_eV_per_atom": -2.147, "structure_is_from": "the Materials Project"}, {"formula": "TlCl3", "space_group": "C2/m", "share_of_atoms": 0.4, "formation_energy_eV_per_atom": -0.939, "structure_is_from": "the Materials Project"}], "energy_above_that_mixture_meV_per_atom": -1}, "structure": {"cell": {"a": 6.855, "c": 12.467}, "sites": [["Na", "2a", 0, 0, 0.25], ["Na", "4f", "1/3", "2/3", 0.5356], ["Tl", "2c", "1/3", "2/3", 0.25], ["Cl", "12i", 0.0401, 0.3529, 0.1247]], "relaxed_in": "r²SCAN+rVV10", "before_relaxation": {"source": "a guess, made by putting other elements into another crystal's structure, and relaxing or resizing it with learned potentials", "space_group": "P-31c", "cell": {"a": 6.916, "c": 12.498}, "sites": [["Na", "2a", 0, 0, 0.25], ["Na", "4f", "1/3", "2/3", 0.5353], ["Tl", "2c", "1/3", "2/3", 0.25], ["Cl", "12i", 0.0406, 0.3547, 0.125]]}}, "notes_on_the_results": {"notes": ["Through its 6 Cl, Na1 shares edges with 3 Tl, and corners with 12 Na (Na–Cl–Na 120 to 140°). Through its 6 Cl, Na2 shares a face with 1 Tl, edges with 3 Na, and corners with 6 Na (Na–Cl–Na 120 to 140°) and 3 Tl. Through its 6 Cl, Tl shares faces with 2 Na, edges with 3 Na, and corners with 6 Na.", "The relaxed crystal is itself among the listed phases, one built by analogy with a form of Na₃InCl₆.", "No moments survive from a start with parallel spins.", "The band gap is indirect, from a point near k = (0.28, −0.11, 0.17) to Γ. At their nearest, the two edges' k-points lie 0.27 Å⁻¹ apart. The least direct gap lies at Γ. Here k is in the reciprocal axes of the conventional cell."], "on_the_method": {"known_error": "On compounds with a large volume per atom in our tests, it missed measured formation enthalpies by 0.06 eV per atom and volumes by 1.7% on average. Its competing phases and elements may have used any of our builds. Put on one zero, their energies agreed within 0.13 meV per atom in nine of ten, but about one magnetic run in fifty ended in another state."}}, "run_times": {"relaxation_and_ground_state": ["The learned potential PET-MAD, first guess at the structure, which DFT may not use (20 atoms): 8 s on 4 vCPUs (Intel Xeon).", "r²SCAN+rVV10 single point (20 atoms, 32 k-points, spin-polarised): 5 s on 16 vCPUs (AMD EPYC).", "r²SCAN+rVV10 single point, 2 runs (20 atoms): 25 s (18 k-points) and 42 s (75 k-points) on 4 vCPUs (Intel Xeon).", "r²SCAN+rVV10 relaxation (20 atoms, 32 k-points, 6 steps): 9 s on 16 vCPUs (Intel Xeon).", "r²SCAN+rVV10 single point with band energies, 2 runs (20 atoms, 32 k-points): 11 s (bands at 25 k-points) and 11 s (bands at 15 k-points) on 16 vCPUs (Intel Xeon).", "r²SCAN+rVV10+SOC single point with band energies (20 atoms, 18 k-points, bands at 9 k-points): 23 s on 16 vCPUs (Intel Xeon).", "Together these used 21 vCPU-minutes."]}}